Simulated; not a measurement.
{"formula": "Nb3CoN", "space_group": "Cmcm", "property": "magnetic moments under pressure", "method": {"name": "r²SCAN, from cells of slightly less and more volume with the shape and atoms relaxed, at 0 K", "program": "dft", "known_error": "In our tests of r²SCAN on three strongly magnetic metals, the net moment's fall with pressure was within 12% of the measured one in two of them, but three times too small in YFe₂, and in 29 crystals whose d ln m/d ln V was 1 or more, another meta-GGA found no magnetic order in half, and typically differed by a factor of two in the rest."}, "notes": ["The remaining notes are on the crystal's structure and ground state.", "r²SCAN can give a metal moments that are too large, or that the real one lacks, and can choose the wrong order."], "values": {"log_moment_slope_with_log_volume": 2.14, "hydrostatic_bulk_modulus_GPa": 229}, "structure": {"cell": {"a": 3.146, "b": 10.651, "c": 8.308}, "sites": [["Nb", "4c", 0, 0.0566, 0.25], ["Nb", "8f", 0, 0.3649, 0.0552], ["Co", "4c", 0, 0.7444, 0.25], ["N", "4a", 0, 0, 0]], "relaxed_in": "r²SCAN", "starting_structure": "a calculated one from the Alexandria database"}, "ground_state": {"method": "r²SCAN", "program": "dft", "energy_above_hull_meV_per_atom": 52, "magnetic_order": "antiferromagnetic"}, "notes_on_the_results": {"notes": ["With 2% less and more volume (steps of 0.02 in ln V), and the shape and atoms relaxed, in the same magnetic order, the pressure changes by +4.77 and −4.40 GPa, which is a bulk modulus of 229 GPa. Each 1% of volume changes a by 0.32%, b by 0.42% and c by 0.27%.", "The integral of the spin density's size, which is 0.41 μB per atom, changes by −4.51% when squeezed and by +4.07% when stretched, so d ln m/d ln V is 2.14."]}, "run_times": {"this_property": ["r²SCAN relaxation in a fixed cell, 8 runs (20 atoms, 320 k-points, spin-polarised): from 15 s (1 step) to 2.2 min (4 steps) on 16 vCPUs, summing to 6.7 min."]}}